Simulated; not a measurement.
{"material": "amorphous Sn₅₆Zn₄₄ oxide", "nominal_atomic_percent": {"O": 60.94, "Sn": 21.88, "Zn": 17.19}, "how_its_cells_were_made": "The learned potential PET-MAD-S 1.6 cooled 6 melts of about 100 atoms (starting temperature 3200 to 3600 K) at 70 to 80 K/ps, with its pressure corrected to DFT's, to 45% of their starting temperature, and then to 300 K in a few ps. VASP, in r²SCAN+rVV10 without spin, then relaxed each glass's atoms and volume at 0 K. Springs kept the hot anions from pairing. So fast a quench leaves more disorder than a real glass has, and the composition may really crystallise or unmix.", "cell": "Number 2 of 6. One cell's values scatter about the glass's.", "atoms_in_the_cell": {"O": 61, "Sn": 22, "Zn": 17}, "structure": {"method": "A learned potential's quench, last relaxed in r²SCAN+rVV10 by our DFT code.", "cubic_cell_side_angstrom": 10.73, "positions_angstrom": {"O": [[7.84, 1.71, 5.08], [2.86, 2.46, 6.95], [8.6, 4.08, 4.57], [4.49, 6.96, 4.69], [3.8, 4.27, 9.15], [7.69, 9.99, 3.26], [9.54, 6.77, 7.08], [3.74, 1.52, 9.43], [8.36, 8.88, 0.92], [1.86, 6.89, 10.23], [6.43, 10.2, 8.9], [10.1, 6.52, 9.93], [4.99, 5.91, 1.94], [3.03, 10.3, 2.99], [2.19, 5.18, 7.22], [2.65, 5.19, 4.07], [8.58, 4.31, 10.22], [1.05, 10.16, 8.57], [10.22, 4.36, 7.66], [8.06, 1.35, 10.28], [6.16, 2.77, 9.22], [0.1, 9.39, 2.76], [2.79, 7.63, 2.35], [10.41, 1.17, 0.91], [0.28, 1.92, 9.09], [4.64, 3.02, 1.31], [5.82, 8.75, 0.05], [0.19, 5.7, 4.87], [0.46, 9.39, 0.2], [5.64, 1.42, 6.91], [3.27, 9.3, 0.25], [5.67, 4.41, 3.89], [9.22, 8.99, 8.56], [4.55, 6.59, 9.99], [9.34, 7.98, 4.63], [4.6, 7.01, 7.32], [0.65, 1.34, 3.85], [1.6, 7.64, 7.77], [4.92, 9.84, 5.25], [7.08, 6.58, 5.38], [3.98, 9.79, 7.99], [2.47, 4.57, 1.3], [8.81, 1.61, 7.54], [3.19, 2.59, 3.56], [10.28, 10.08, 6.06], [2.32, 1.56, 1.0], [1.88, 8.3, 4.73], [4.99, 4.4, 6.59], [7.96, 6.3, 2.71], [7.71, 4.39, 7.32], [5.7, 1.38, 3.59], [5.39, 0.53, 0.92], [10.44, 3.83, 1.26], [2.22, 0.03, 5.76], [5.43, 8.38, 2.69], [1.36, 4.03, 9.79], [7.6, 3.14, 1.85], [0.14, 6.51, 2.03], [7.24, 6.78, 8.58], [0.3, 2.41, 6.28], [7.23, 9.55, 6.4]], "Sn": [[8.86, 5.56, 8.64], [4.36, 7.6, 0.9], [4.62, 2.91, 7.92], [4.02, 1.2, 2.33], [1.33, 6.64, 3.58], [9.63, 2.58, 10.48], [8.98, 8.6, 6.5], [7.15, 1.22, 8.44], [1.24, 3.37, 7.86], [0.32, 8.29, 9.31], [7.06, 2.98, 3.73], [3.81, 8.69, 3.96], [0.75, 10.17, 4.44], [6.12, 6.49, 3.55], [6.74, 0.01, 4.79], [6.29, 5.84, 7.05], [3.91, 4.36, 2.75], [0.77, 5.47, 0.45], [9.1, 3.15, 6.26], [4.62, 10.32, 9.91], [3.09, 3.14, 10.66], [3.13, 6.31, 8.71]], "Zn": [[5.46, 8.85, 7.13], [6.65, 9.72, 1.62], [0.71, 2.21, 2.19], [1.23, 0.46, 10.28], [1.76, 9.17, 1.59], [6.45, 2.36, 0.45], [3.59, 5.5, 5.75], [7.58, 8.58, 9.78], [8.99, 6.04, 4.62], [9.64, 10.21, 1.15], [2.19, 9.42, 7.21], [10.55, 0.59, 7.56], [3.97, 0.47, 6.48], [8.55, 4.86, 1.52], [0.63, 6.27, 6.63], [1.96, 2.12, 5.08], [8.9, 8.31, 2.79]]}}, "density": {"method": "The volume that VASP's r²SCAN+rVV10 gave after the learned potential's quench.", "known_error": "It was 4% from the measured density (root mean square) in 45 oxide glasses and dense films.", "g_per_cm3": 6.32}, "thermal_conductivity": {"method": "Calculated by the harmonic theory of Allen and Feldman, in r²SCAN+rVV10 without spin, by our plane-wave PAW DFT code. That relaxed the cell's atoms again at its volume, to 0.003 eV/Å, and found its force constants by perturbation theory, at 500 eV and Γ. They were interpolated to 4×4×4 wavevectors, with the long-ranged forces of the Born charges. A mode's diffusivity sums its couplings to the others by the heat flux, and we gave that sum's delta function a Gaussian's standard deviation of 1 meV, which is four spacings of the lower half of the modes. The modes have Bose–Einstein statistics, and the structure is frozen at every temperature. Anharmonicity, the long free paths of sound waves, any electrons' heat and a film's interfaces are left out.", "known_error": "It usually reads low, and it failed its check on films. For about 55 bulk oxide glasses at room temperature, it gave a median 0.8 of the measured value, and 0.65 to 1.1 for eight in ten. About a quarter of those were measured as diffusivities, which we multiplied by our own heat capacities. For 19 oxide and nitride films the median was 0.8 too, but that range was 0.5 to 1.6, and it predicted the changes between one laboratory's films no better than assuming none. In–Zn and In–Ga–Zn oxides read 0.45 to 0.75, and no oxide of Hf or Zr could be checked. Other temperatures are nearly unchecked, and the cold values can be much lower still, as Si₃N₄'s was at 100 K.", "cautions": ["Some of these results are doubtful; see the notes after them."], "at_300_k_w_per_m_k": 0.829, "along_x_y_and_z_at_300_k_w_per_m_k": [0.819, 0.811, 0.857], "by_temperature_w_per_m_k": {"100 K": 0.447, "150 K": 0.597, "200 K": 0.703, "250 K": 0.777, "300 K": 0.829, "400 K": 0.892, "500 K": 0.926, "600 K": 0.947}, "notes_on_the_results": {"cautions": ["In this cell, the Bragg reflections are near or over our limit for a glass, so there may be some crystalline order."]}}, "dielectric_response": {"method": "Perturbation theory in r²SCAN+rVV10 by our DFT code, on a shifted 2×2×2 mesh, with the ions' part from the harmonic modes at Γ. One soft mode can dominate that part in a cell.", "known_error": "These weren't themselves checked against measurements. In 356 oxide cells both constants were a median 2% above those of a method in VASP, whose static constant erred by about 25% against measured oxides. That one was 1.6 to 1.8 times too high for five of nine films with much La or Zr, and only 0.4 to 0.6 of the four highest measured constants, those of Nb₂O₅, SrTa₂O₆, LaLuO₃ and a bismuth borate.", "electronic_dielectric_constant": 4.31, "static_dielectric_constant": 14.1, "mean_born_charges_e": {"O": -2.06, "Sn": 3.98, "Zn": 2.24}}, "run_times": ["r²SCAN+rVV10 relaxation, perturbation theory with a field and Allen–Feldman sums in our DFT code (100 atoms): 714 s on 16 vCPUs (AMD EPYC)."]}